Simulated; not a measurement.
{"material": "amorphous SiO₂/largely crystalline HfO₂ with an oxide layer of 50% In and 50% Nb, at 10.9×10¹⁴ cations/cm²", "family": "thinner and thicker dipole layers between amorphous silica and largely crystalline hafnia", "design": {"dopant": "Nb", "codopant": "In", "share": 50, "cations": 12}, "added_cations_1e14_per_cm2": {"In": 5.44, "Nb": 5.44}, "method": "Learned potentials made this structure. NEP89 quenched the two films, and PET-MAD relaxed them, and then, with every mass set to 25 u, melted the middle of the stack at 5000 K, held it at 3200 K for 4.5 ps, cooled it to 1400 K in 9 ps and then to 100 K, and relaxed it. r²SCAN at 500 eV (PAW, Γ point, dipole correction) then relaxed it for up to 12 steps, towards 0.12 eV/Å. Atoms tagged 0 stayed where the potentials put them, and those tagged 2 moved as one body. The undoped stacks' and crystalline oxides' values were calculated beforehand in the DFT code, with the same PAW files. A threshold shift is the vacuum step of a blank, which is the same stack with a layer of HfO₂, less this stack's. The blank's layer has as many cations as this one. What HSE06 adds to the blank is taken from a blank with eight. No cell was tested for whether bonds still join the silica to the hafnia.", "check_against_measurements": "At this dose the method failed its check. With La, Al and Y, mean shifts from the blank were 0.37 V off, where predicting no shift gives 0.29, though the three came out in the measured order. From the stack with no layer, which wasn't the check's zero, they were 0.20 V off. The measured values were interpolated or scaled from other doses, and the other elements and quantities are unchecked at this one. No measured shift was compared for In. No measured shift was compared for Nb.", "limits": "There is no silicon channel, gate metal or fixed charge, and the layer was put at the interface by hand. The potentials have no explicit long-range electrostatics. PET-MAD's energies favour large dipoles more than r²SCAN's do, so it probably exaggerates differences between layers. The slab's free faces can set its gap. The melt's height is fixed by an assumed volume for each oxide, which the added thickness mostly repeats.", "note": "This is one small glass. Its step scatters from glass to glass by 0.6 to 1.2 V, depending on the layer, so only the mean of many is a prediction. A state's shares are as the DFT code divides it among the atoms, and another division would give other shares.", "zero_of_the_shifts": "The blank only adds HfO₂ to HfO₂, which should shift nothing, yet its vacuum step lies 0.41 ± 0.05 V from that of the stack with no layer, for an unknown cause. So the zero of these shifts is unsure by about that much, and those from the blank were mostly more negative than the measured ones. This layer's mean shift is negative from the blank and positive from the stack with no layer, so the calculation doesn't show which way it moves a threshold.", "threshold_shift_of_all_cells_V": {"mean": -0.185, "standard_error": 0.071, "cells": 127, "mean_from_the_stack_with_no_layer": 0.226}, "r2SCAN": {"vacuum_step_hafnia_less_silica_eV": -1.366, "slab_gap_eV": 3.472, "highest_filled_state_shares": {"Si": 0.0, "O": 0.95, "Hf": 0.04, "In": 0.0, "Nb": 0.0}, "lowest_empty_state_shares": {"Si": 0.01, "O": 0.42, "Hf": 0.04, "In": 0.27, "Nb": 0.25}, "threshold_shift_V": 0.051, "largest_force_left_eV_per_angstrom": 0.823, "dopants": {"In": {"effective_coordination_number": 5.05, "oxygen_bond_angstrom": 2.136, "share_of_its_oxygens_on_Si": 0.36, "share_of_its_oxygens_on_Hf": 0.39}, "Nb": {"effective_coordination_number": 4.35, "oxygen_bond_angstrom": 1.906, "share_of_its_oxygens_on_Si": 0.27, "share_of_its_oxygens_on_Hf": 0.31}}, "Si_O_Si_bridges": 42, "oxygens_on_one_Si": 12, "O_O_bonds": 0}, "structure_from_the_learned_potentials": {"cell_angstrom": [10.5, 10.5, 31.0], "elements": "Si Si Si Si O Si O O O O O O O O Si O Si O O O O Si Si O Si O Si Si O Si O Si O O Si O O Si Si O Si O O O Si O Si O O O O O O O O Si O O O Si O O O O O O Si O O O Si O O O O Hf Hf Hf O O Hf O Hf O Hf O O Hf O O Hf Hf O O Hf Hf O O Hf Hf O O O O Hf O O Hf O Hf O O Hf O O O O O O O Hf O O O O Hf Hf O O O O O Hf Hf O O O O O O O O Hf Hf In O O O O O Nb In O O O O Nb O O Nb O In O O O Nb O O Nb Nb O O O In In O O In O O", "tags": "101101010100101010011001100100000010100100011100110111110010110101011110122222222111122111122121111111221112212121212212111211212211122212122222111111111111111111111111111111111111", "positions_angstrom": [[6.488, 2.139, 11.824], [0.029, 0.477, 6.436], [5.368, 10.027, 11.839], [1.438, 0.941, 10.125], [0.359, 4.674, 5.796], [10.158, 3.476, 10.803], [9.82, 3.483, 7.818], [0.407, 1.384, 13.31], [0.684, 6.24, 8.006], [7.97, 1.277, 11.957], [0.181, 1.954, 5.784], [3.672, 9.9, 8.088], [10.348, 7.355, 10.314], [10.15, 7.222, 5.807], [4.845, 3.798, 9.755], [7.643, 7.976, 5.885], [10.34, 6.069, 9.38], [6.54, 6.491, 7.683], [8.519, 3.264, 5.516], [4.956, 10.288, 10.295], [0.916, 9.895, 15.02], [5.299, 6.483, 8.695], [2.772, 0.63, 7.486], [5.846, 0.543, 19.776], [8.256, 10.147, 11.599], [7.267, 3.893, 7.738], [9.726, 9.904, 8.956], [3.387, 4.912, 12.221], [4.418, 3.445, 8.187], [9.18, 8.419, 6.312], [9.658, 9.838, 5.636], [4.358, 3.107, 6.617], [4.987, 6.878, 5.605], [2.139, 1.494, 8.714], [0.474, 4.647, 13.45], [1.559, 10.446, 6.644], [6.857, 9.395, 11.94], [0.732, 6.16, 6.376], [6.57, 6.749, 6.095], [5.258, 7.975, 9.285], [3.713, 6.039, 6.267], [9.44, 8.628, 7.931], [3.912, 6.239, 7.871], [5.882, 2.683, 10.399], [4.186, 9.172, 9.42], [0.437, 4.769, 10.219], [8.556, 4.02, 8.693], [9.779, 0.637, 7.88], [4.337, 8.965, 12.502], [2.36, 8.554, 19.708], [2.232, 6.563, 5.874], [0.426, 2.116, 10.548], [5.538, 5.283, 9.746], [7.903, 10.149, 17.989], [8.665, 3.296, 10.135], [0.864, 9.293, 16.519], [7.074, 5.351, 5.445], [8.817, 5.601, 9.016], [9.941, 3.78, 12.401], [9.993, 3.36, 6.207], [0.624, 6.164, 18.494], [2.261, 0.574, 11.479], [3.708, 4.437, 5.919], [0.626, 10.061, 9.756], [3.584, 1.677, 6.528], [1.989, 4.433, 12.893], [7.146, 3.866, 6.113], [3.635, 4.024, 10.851], [2.97, 8.524, 10.28], [8.509, 10.051, 10.004], [3.098, 8.116, 11.844], [5.812, 2.971, 5.883], [4.063, 3.26, 18.24], [0.621, 6.72, 25.502], [7.624, 6.72, 25.495], [4.124, 0.101, 24.025], [5.873, 2.766, 25.125], [7.623, 0.103, 24.026], [5.873, 4.236, 23.732], [9.376, 6.765, 23.54], [9.372, 2.765, 25.132], [0.183, 3.815, 14.798], [4.192, 4.355, 20.126], [9.446, 8.566, 19.685], [0.65, 9.768, 20.136], [5.875, 6.764, 23.54], [9.374, 4.236, 23.741], [7.552, 4.472, 20.294], [10.088, 8.261, 16.73], [4.97, 9.029, 15.859], [5.796, 7.114, 21.447], [7.624, 5.351, 24.022], [7.619, 3.913, 25.552], [0.591, 5.678, 21.649], [0.624, 5.353, 24.028], [5.927, 2.792, 17.628], [4.176, 2.943, 21.572], [7.632, 0.364, 21.729], [0.576, 4.488, 19.942], [2.421, 7.077, 21.442], [2.787, 5.881, 19.796], [0.489, 3.152, 17.99], [2.37, 1.517, 23.543], [2.372, 9.489, 23.741], [2.347, 1.912, 21.51], [4.06, 8.174, 21.722], [8.963, 5.995, 19.742], [0.621, 0.103, 24.028], [5.875, 1.513, 23.542], [9.367, 7.15, 21.403], [2.37, 6.767, 23.544], [7.582, 2.943, 21.724], [4.123, 5.352, 24.024], [7.628, 8.181, 21.531], [4.125, 6.718, 25.498], [9.578, 0.759, 19.77], [9.372, 9.488, 23.736], [4.124, 3.911, 25.551], [4.111, 0.472, 21.91], [5.874, 9.485, 23.736], [5.892, 1.748, 21.407], [2.27, 3.395, 19.987], [0.602, 2.955, 21.71], [0.623, 1.471, 25.503], [7.662, 5.654, 21.924], [9.384, 1.933, 21.457], [2.373, 2.765, 25.128], [1.78, 8.637, 12.666], [7.622, 9.162, 25.553], [0.62, 9.163, 25.553], [0.623, 0.387, 21.855], [4.071, 5.616, 21.926], [7.444, 9.628, 20.016], [2.372, 8.016, 25.129], [4.124, 9.16, 25.552], [0.624, 3.913, 25.555], [5.781, 8.502, 19.87], [7.624, 1.47, 25.502], [0.641, 8.231, 21.56], [4.122, 1.469, 25.497], [2.373, 4.238, 23.739], [9.373, 1.516, 23.546], [5.874, 8.014, 25.125], [9.372, 8.014, 25.126], [9.513, 3.685, 16.547], [3.248, 6.518, 11.932], [0.507, 10.377, 17.762], [5.82, 5.698, 20.034], [2.192, 8.435, 16.712], [3.245, 0.677, 14.245], [9.138, 0.913, 17.726], [9.158, 2.285, 13.92], [9.426, 1.4, 15.922], [5.238, 3.615, 15.782], [4.497, 6.532, 17.468], [7.902, 3.543, 15.036], [1.692, 0.145, 13.373], [3.209, 0.553, 17.171], [9.029, 5.657, 16.812], [9.414, 6.999, 17.952], [5.455, 1.032, 12.466], [4.094, 9.758, 20.177], [7.453, 7.5, 17.898], [5.86, 1.19, 16.428], [6.47, 6.063, 15.156], [6.144, 4.332, 14.414], [9.441, 9.541, 12.482], [6.797, 3.348, 12.805], [6.245, 6.357, 17.053], [4.404, 0.171, 15.814], [9.34, 3.516, 20.056], [4.615, 4.734, 13.269], [2.298, 0.705, 19.852], [2.579, 7.071, 18.099], [2.265, 2.095, 18.131], [0.0, 6.167, 13.489], [6.72, 4.716, 17.778], [10.388, 7.748, 12.282], [8.058, 2.47, 17.936], [6.016, 3.164, 19.79]]}, "structure_after_r2SCAN": {"cell_angstrom": [10.5, 10.5, 31.0], "elements": "Si Si Si Si O Si O O O O O O O O Si O Si O O O O Si Si O Si O Si Si O Si O Si O O Si O O Si Si O Si O O O Si O Si O O O O O O O O Si O O O Si O O O O O O Si O O O Si O O O O Hf Hf Hf O O Hf O Hf O Hf O O Hf O O Hf Hf O O Hf Hf O O Hf Hf O O O O Hf O O Hf O Hf O O Hf O O O O O O O Hf O O O O Hf Hf O O O O O Hf Hf O O O O O O O O Hf Hf In O O O O O Nb In O O O O Nb O O Nb O In O O O Nb O O Nb Nb O O O In In O O In O O", "tags": "101101010100101010011001100100000010100100011100110111110010110101011110122222222111122111122121111111221112212121212212111211212211122212122222111111111111111111111111111111111111", "positions_angstrom": [[6.368, 2.112, 11.805], [0.029, 0.477, 6.436], [5.342, 9.994, 11.848], [1.418, 0.972, 10.121], [0.359, 4.674, 5.796], [10.16, 3.524, 10.775], [9.82, 3.483, 7.818], [0.384, 1.624, 13.364], [0.684, 6.24, 8.006], [7.871, 1.29, 11.826], [0.181, 1.954, 5.784], [3.672, 9.9, 8.088], [10.334, 7.386, 10.303], [10.15, 7.222, 5.807], [4.777, 3.824, 9.742], [7.643, 7.976, 5.885], [10.332, 6.098, 9.373], [6.54, 6.491, 7.683], [8.519, 3.264, 5.516], [4.957, 10.276, 10.301], [0.381, 9.832, 14.668], [5.299, 6.483, 8.695], [2.772, 0.63, 7.486], [5.505, 1.212, 19.261], [8.206, 10.182, 11.518], [7.267, 3.893, 7.738], [9.726, 9.904, 8.956], [3.277, 4.935, 12.114], [4.418, 3.445, 8.187], [9.18, 8.419, 6.312], [9.658, 9.838, 5.636], [4.358, 3.107, 6.617], [4.987, 6.878, 5.605], [2.139, 1.494, 8.714], [0.432, 4.723, 13.434], [1.559, 10.446, 6.644], [6.849, 9.393, 11.935], [0.732, 6.16, 6.376], [6.57, 6.749, 6.095], [5.247, 7.969, 9.295], [3.713, 6.039, 6.267], [9.44, 8.628, 7.931], [3.912, 6.239, 7.871], [5.769, 2.697, 10.409], [4.184, 9.173, 9.416], [0.451, 4.802, 10.197], [8.556, 4.02, 8.693], [9.779, 0.637, 7.88], [4.322, 8.907, 12.484], [1.645, 8.875, 19.387], [2.232, 6.563, 5.874], [0.41, 2.154, 10.537], [5.516, 5.286, 9.755], [7.556, 10.438, 17.683], [8.661, 3.314, 10.136], [0.46, 9.544, 16.238], [7.074, 5.351, 5.445], [8.817, 5.601, 9.016], [9.897, 3.881, 12.356], [9.993, 3.36, 6.207], [0.027, 6.251, 18.068], [2.212, 0.623, 11.497], [3.708, 4.437, 5.919], [0.602, 10.088, 9.778], [3.584, 1.677, 6.528], [1.928, 4.432, 12.871], [7.146, 3.866, 6.113], [3.494, 4.061, 10.736], [2.939, 8.57, 10.255], [8.449, 10.046, 9.927], [3.028, 8.143, 11.815], [5.812, 2.971, 5.883], [3.496, 3.351, 17.915], [0.009, 7.207, 25.186], [7.012, 7.207, 25.179], [3.512, 0.588, 23.709], [5.261, 3.252, 24.809], [7.011, 0.59, 23.71], [5.261, 4.723, 23.416], [8.764, 7.252, 23.224], [8.76, 3.252, 24.816], [0.081, 3.97, 14.809], [3.545, 4.829, 19.738], [8.917, 8.898, 19.413], [0.022, 10.146, 19.938], [5.263, 7.251, 23.223], [8.762, 4.723, 23.425], [6.955, 4.922, 19.965], [9.806, 8.476, 16.642], [4.763, 8.625, 16.371], [5.209, 7.622, 21.114], [7.012, 5.838, 23.706], [7.007, 4.4, 25.236], [-0.033, 6.125, 21.454], [0.012, 5.84, 23.712], [5.443, 2.739, 17.58], [3.52, 3.439, 21.226], [7.004, 0.844, 21.423], [-0.035, 4.947, 19.816], [1.822, 7.557, 21.171], [1.997, 6.246, 19.648], [-0.205, 2.895, 17.549], [1.758, 2.003, 23.226], [1.76, 9.976, 23.425], [1.733, 2.397, 21.192], [3.446, 8.665, 21.365], [8.53, 6.346, 19.521], [0.009, 0.59, 23.712], [5.263, 2.0, 23.226], [8.75, 7.606, 21.145], [1.758, 7.254, 23.228], [6.999, 3.416, 21.4], [3.511, 5.839, 23.708], [7.047, 8.666, 21.185], [3.513, 7.205, 25.182], [8.954, 1.055, 19.502], [8.76, 9.974, 23.42], [3.512, 4.398, 25.234], [3.575, 0.945, 21.494], [5.262, 9.972, 23.419], [5.3, 2.23, 21.079], [1.632, 3.776, 19.546], [-0.01, 3.423, 21.39], [0.011, 1.958, 25.187], [7.041, 6.138, 21.588], [8.772, 2.344, 21.112], [1.761, 3.252, 24.812], [1.729, 8.693, 12.627], [7.01, 9.649, 25.237], [0.008, 9.65, 25.237], [-0.038, 0.855, 21.604], [3.517, 6.095, 21.591], [6.948, 10.13, 19.649], [1.76, 8.502, 24.813], [3.512, 9.647, 25.236], [0.012, 4.4, 25.239], [5.198, 9.105, 19.579], [7.012, 1.957, 25.186], [0.029, 8.691, 21.391], [3.51, 1.956, 25.181], [1.761, 4.725, 23.423], [8.761, 2.003, 23.23], [5.262, 8.501, 24.809], [8.76, 8.501, 24.81], [9.186, 4.168, 16.37], [3.116, 6.536, 11.847], [0.176, 10.777, 17.312], [5.222, 6.237, 19.666], [1.92, 8.846, 16.451], [2.916, 0.38, 14.56], [8.743, 1.272, 17.284], [8.901, 2.471, 13.706], [8.784, 1.372, 15.441], [5.202, 3.41, 15.587], [3.619, 6.219, 17.425], [7.829, 4.002, 14.81], [1.498, 0.234, 13.34], [3.064, 0.344, 17.748], [8.458, 6.049, 16.489], [8.745, 7.322, 17.726], [5.371, 0.998, 12.469], [3.443, 10.219, 19.76], [6.868, 7.687, 17.787], [5.19, 0.984, 16.452], [5.827, 6.149, 15.183], [5.968, 4.417, 14.358], [9.48, 9.705, 12.355], [6.786, 3.249, 12.834], [5.441, 6.601, 17.004], [3.913, -0.293, 16.201], [8.742, 3.888, 19.659], [4.558, 4.73, 13.069], [1.567, 1.089, 19.668], [1.866, 7.299, 17.819], [1.745, 2.2, 17.823], [0.001, 6.254, 13.45], [6.124, 4.963, 17.623], [10.324, 7.848, 12.271], [7.568, 2.75, 17.484], [5.363, 3.674, 19.57]]}, "run_times": ["melt and quench of 2 cells with the learned potential PET-MAD, 64 runs (180 atoms): 2,372 to 5,645 s each on 4 vCPUs (AMD EPYC, Intel Xeon).", "r²SCAN relaxation, 128 runs (180 atoms): 135 to 1,018 s each on 16 vCPUs (AMD EPYC, Intel Xeon).", "HSE06 single point, 4 runs (180 atoms): 771 to 895 s each on 16 vCPUs (AMD EPYC)."]}